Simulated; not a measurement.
{"material": "amorphous TiO₂", "defect": "Sc in place of Ti", "method": "These results are calculated by density functional theory, in the hybrid HSE06 unless a key names another functional. The film is modelled by 6 periodic cells, with no surface, which were chosen from 8 for a low energy and a wide gap. First the learned potential PET-MAD-S 1.6 quenched them from the melt at about 50 K/ps, with springs to keep hot anions from pairing. r²SCAN then aged each by keeping whichever of over 100 local disturbances lowered it, and r²SCAN+rVV10 relaxed it to zero stress. Plain r²SCAN then relaxed its atoms once more. Each site is a random Ti atom of a cell. The film only relaxes about the defect, and isn't melted or annealed with it, so an impurity that was there during growth may be bonded otherwise. Our plane-wave PAW DFT code relaxed each charge at fixed volume and spin, first in r²SCAN (500 eV) from distorted starts and from the neighbouring charges' structures, and then in HSE06 (450 eV) from the best of those, at Γ. Spin–orbit coupling and zero-point motion are left out. Charged cells have Kumagai and Oba's correction, and vertical levels that of Gake et al., both in our own code, with the film's dielectric constants from perturbation theory in r²SCAN, at Γ in one to three of its cells.", "known_error": "In our tests, mostly on vacancies, H and main-group guests in oxides and nitrides, a site's thermodynamic level in HSE06 moved by 0.05 eV in VASP at the same structures (root mean square), by 0.2 in a cell four times as large, and by 0.2 with 60% more starts, which moved a mean of six sites by 0.1. Most hardly moved, and a few by 1 eV or more. Those starts moved HSE06's vertical levels by 0.4 eV, and formation energies in both HSE06 and r²SCAN by 0.2, apart from two sites in Si₃N₄. Where we compared them, HSE06's gaps of such cells lay from about 1.5 eV under measured ones (SiO₂ and AlN) to about 1 over (Nb₂O₅), so whether a level near an edge is in a real film's gap isn't settled.", "check_against_measurements": "In HSE06, eleven vertical levels in amorphous oxides were 0.9 eV from measured absorption, photoemission and detrapping energies (root mean square), which misses our bar of 0.6, though an absorption also has the attraction that these leave out. The error in a change was 1.2 eV, against 2.1 for predicting none. HSE06's thermodynamic levels in two silicate glasses failed against redox potentials in melts: under 80% of pairs were in order, and changes were worse than predicting none. A melt compensates each charge and these cells don't, and the errors follow the defect's charge, by about 1 eV for each unit.", "definitions": "A level is the Fermi level at which two relaxed charges are equal in energy, whatever barrier lies between them. A vertical level keeps the atoms of its first charge, and has no attraction between electron and hole. Each method's edges are its own highest filled and lowest empty levels of the same cell with nothing added. They can be tail states, and they and the film's own traps can lie on the miscoordinated atoms that a fast quench leaves. U is the level at which a charge gains an electron less that at which it loses one. It is given only at sites where every carrier is on or beside the defect, and the spin on the Sc changes in both steps with no bond between anions made or broken, so its mean needn't be the difference of the mean levels. A carrier counts as spread if under about half of it lies in a sphere of 15 atoms' volume. So small a cell can't hold a shallow, hydrogen-like state. A state with no unpaired electron is spin-restricted. Each method has its own state of each charge, which is the lowest that it found, except that one with a spread carrier has to be 0.7 eV lower to count, and one with a carrier trapped elsewhere 0.5 eV. Charges that weren't tried can be lower, as the film itself can trap further carriers. A bond is any contact within 0.45 Å of the covalent radii's sum that no third atom bridges at over 80°. Formation energies have the Fermi level at the method's own valence edge, and exchange atoms with hcp Sc and ω-Ti. They leave out what the glass itself gained, where undoing the defect shows a gain. If the Sc held all the change, its formal valence would be the charge plus 4. An atom's spin or share is that in its Voronoi cell.", "charges_tried": ["0", "−1"], "site": "4 of 6", "place_angstrom": [4.5, 4.93, 2.55], "bonds_of_the_Ti_that_was_there_in_r2scan": "O at 1.82, O at 1.91, O at 1.92, O at 1.94, O at 2.00, O at 2.54 Å", "the_host_cells_atoms_by_number_of_bonds_in_r2scan": {"O": {"2": 16, "3": 46, "4": 10}, "Ti": {"4": 2, "5": 7, "6": 22, "7": 5}}, "structure_before_relaxing_made_from_the_r2scan_host": {"lattice_angstrom": [[10.589, 0.21, 0.247], [0.209, 10.843, 0.093], [0.248, 0.098, 10.787]], "positions_angstrom": {"O1": [4.36, 4.48, 0.69], "O2": [4.4, 3.55, 3.91], "O3": [6.6, 5.68, 9.8], "O4": [8.26, 1.69, 6.59], "O5": [0.23, 1.23, 9.55], "O6": [7.53, 3.65, 0.26], "O7": [5.27, 7.75, 9.95], "O8": [6.3, 8.4, 4.4], "O9": [2.71, 1.0, 9.96], "O10": [9.65, 1.86, 1.42], "O11": [5.15, 6.38, 3.42], "O12": [9.17, 4.1, 5.79], "O13": [9.73, 1.47, 4.36], "O14": [2.16, 7.64, 7.29], "O15": [6.7, 1.44, 4.33], "O16": [5.92, 8.26, 1.43], "O17": [1.65, 4.91, 0.65], "O18": [1.21, 3.0, 5.16], "O19": [9.97, 8.36, 7.82], "O20": [5.02, 11.01, 8.32], "O21": [1.53, 2.36, 2.55], "O22": [9.52, 4.67, 0.93], "O23": [6.15, 6.33, 6.13], "O24": [5.36, 10.74, 5.59], "O25": [3.48, 8.51, 4.7], "O26": [8.58, 3.46, 3.26], "O27": [1.55, 10.95, 1.4], "O28": [8.72, 2.81, 9.04], "O29": [8.7, 8.13, 2.75], "O30": [2.65, 4.91, 3.05], "O31": [4.94, 8.17, 7.07], "O32": [1.84, 6.01, 9.26], "O33": [10.25, 10.26, 3.14], "O34": [4.23, 5.68, 8.46], "O35": [10.91, 2.48, 7.53], "O36": [5.1, 2.55, 6.89], "O37": [10.17, 9.68, 0.49], "O38": [9.34, 7.13, 9.93], "O39": [0.26, 6.91, 0.8], "O40": [6.67, 3.71, 5.25], "O41": [6.74, 1.2, 0.63], "O42": [2.88, 9.31, 10.65], "O43": [2.73, 1.71, 7.47], "O44": [11.11, 8.79, 5.41], "O45": [5.82, 2.89, 9.52], "O46": [7.45, 5.16, 7.65], "O47": [3.3, 1.69, 4.91], "O48": [8.9, 10.67, 8.82], "O49": [8.42, 9.99, 5.31], "O50": [7.3, 6.3, 1.31], "O51": [4.2, 1.84, 1.37], "O52": [4.95, 10.31, 0.23], "O53": [2.67, 10.22, 6.71], "O54": [0.58, 3.67, 9.79], "O55": [10.02, 5.3, 8.28], "O56": [1.89, 4.13, 7.5], "O57": [6.98, 10.3, 2.7], "O58": [10.8, 6.26, 3.55], "O59": [3.26, 3.32, 9.47], "O60": [7.68, 5.84, 3.73], "O61": [0.97, 5.72, 5.89], "O62": [1.43, 8.18, 2.59], "O63": [10.82, 11.07, 6.74], "O64": [1.62, 10.93, 4.31], "O65": [6.15, 3.85, 2.23], "O66": [8.93, 6.74, 6.02], "O67": [0.88, 9.55, 8.85], "O68": [3.35, 6.85, 1.35], "O69": [7.35, 7.69, 8.48], "O70": [3.64, 5.91, 5.79], "O71": [7.95, 9.17, 10.67], "O72": [3.68, 9.83, 2.31], "Ti73": [6.67, 10.25, 0.93], "Ti74": [4.72, 7.19, 5.14], "Ti75": [3.33, 4.97, 10.17], "Ti76": [9.33, 1.34, 7.91], "Ti77": [10.54, 7.0, 5.12], "Ti78": [0.19, 1.1, 2.45], "Ti79": [3.29, 0.39, 0.86], "Ti80": [7.06, 7.41, 10.6], "Ti81": [7.59, 5.26, 5.56], "Ti82": [10.26, 8.7, 2.05], "Ti83": [9.67, 3.01, 10.75], "Ti84": [5.87, 6.61, 8.03], "Ti85": [2.47, 3.14, 3.86], "Ti86": [4.48, 9.92, 6.96], "Ti87": [1.69, 1.22, 5.97], "Ti88": [2.62, 5.83, 7.33], "Ti89": [1.63, 6.22, 1.99], "Ti90": [8.24, 2.57, 4.84], "Ti91": [4.11, 8.37, 0.59], "Ti92": [1.15, 9.03, 7.07], "Ti93": [7.24, 4.03, 9.18], "Ti94": [2.43, 9.41, 3.56], "Ti95": [5.74, 2.72, 0.76], "Ti96": [8.95, 6.79, 8.0], "Ti97": [1.48, 10.5, 10.35], "Ti98": [6.82, 10.24, 4.49], "Ti99": [10.8, 4.31, 6.84], "Ti100": [9.6, 9.2, 9.55], "Ti101": [10.9, 5.87, 10.48], "Ti102": [1.59, 2.42, 8.87], "Ti103": [5.2, 2.29, 5.07], "Ti104": [4.44, 1.93, 8.4], "Ti105": [7.01, 7.44, 2.92], "Ti106": [10.11, 10.49, 5.02], "Ti107": [7.96, 4.62, 2.05], "Sc108": [4.5, 4.93, 2.55]}}, "gap_in_hse06_ev": 4.23, "gap_in_r2scan_ev": 2.96, "levels": [{"charges": "0/−1", "above_valence_edge_in_hse06_ev": 1.19, "below_conduction_edge_in_hse06_ev": 3.04, "above_valence_edge_in_r2scan_ev": 0.51, "notes_on_hse06": ["Here a carrier lies mainly on the film's atoms beyond the defect's first neighbours at charge 0, in a trap that the film has anyway or that the defect made."]}], "states_in_hse06": [{"charge": "0", "unpaired_electrons": 1, "carriers": "some trapped elsewhere in the film", "lowest_of_the_charges_tried_at_fermi_levels": "below 1.19 eV", "formation_energy_in_r2scan_ev": 0.99, "bonds_of_the_added_Sc": "O at 1.97, O at 2.05, O at 2.07, O at 2.10, O at 2.16, O at 2.30 Å", "atoms_with_most_spin": [{"atom": "O17", "spin": 0.53, "from_the_added_atom_angstrom": 3.3, "bonds": "Ti at 1.96, Ti at 1.98, Ti at 2.21 Å"}, {"atom": "O32", "spin": 0.45, "from_the_added_atom_angstrom": 4.8, "bonds": "Ti at 1.90, Ti at 2.02, Ti at 2.48 Å"}], "other_minima": [{"uncorrected_energy_over_this_in_hse06_ev": 0.07, "unpaired_electrons": 1}, {"uncorrected_energy_over_this_in_hse06_ev": 0.31, "unpaired_electrons": 1}], "unpaired_electrons_tried_in_either_method": [1], "starts": {"HSE06": 3, "r²SCAN": 9}, "largest_force_ev_per_angstrom": 0.02, "relaxed_positions_of_atoms_that_moved_over_0.15_angstrom": {"O1": [4.41, 4.43, 0.46], "O11": [5.22, 6.5, 3.49], "O17": [1.77, 4.98, 0.54], "O29": [8.61, 8.19, 2.64], "O30": [2.43, 4.91, 3.0], "O32": [1.85, 6.02, 9.49], "O58": [10.72, 6.51, 3.55], "Ti75": [3.45, 4.88, 10.0], "Ti88": [2.66, 5.84, 7.16], "Ti101": [10.75, 5.85, 10.5], "Sc108": [4.44, 5.04, 2.42]}}, {"charge": "−1", "unpaired_electrons": 0, "lowest_of_the_charges_tried_at_fermi_levels": "above 1.19 eV", "formation_energy_in_r2scan_ev": 1.49, "correction_included_in_hse06_ev": 0.02, "bonds_of_the_added_Sc": "O at 1.97, O at 2.05, O at 2.08, O at 2.10, O at 2.14, O at 2.32 Å", "unpaired_electrons_tried_in_either_method": [0], "starts": {"HSE06": 1, "r²SCAN": 7}, "largest_force_ev_per_angstrom": 0.031, "relaxed_positions_of_atoms_that_moved_over_0.15_angstrom": {"O1": [4.38, 4.43, 0.49], "O11": [5.21, 6.5, 3.53], "O30": [2.48, 4.94, 3.12], "O58": [10.71, 6.47, 3.56], "Sc108": [4.46, 5.03, 2.44]}}]}